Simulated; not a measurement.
{"formula": "Sc4TiCu5", "space_group": "P4/mmm", "property": "magnetic ground state among collinear orders", "method": {"name": "r²SCAN", "program": "dft", "known_error": "On metals with no moment on V to Ni or in an f shell in our tests, it told rightly whether a magnet has a net moment or is an antiferromagnet in 4 of 7, gave moments to 7 of 18 that have no magnetic order, and made weak magnets' moments several times too large. Its competing phases and elements may have used any of our builds. Put on one zero, their energies agreed within 0.13 meV per atom in nine of ten, but about one magnetic run in fifty ended in another state."}, "notes": ["The moments are spins alone, and a site's is that within a sphere whose radius is about 0.4 of its atom's shortest bond.", "A label such as Sc1 counts that element's sites, in the structure's order.", "The polarisation is averaged over about 0.1 eV.", "r²SCAN can give a metal moments that are too large, or that the real one lacks, and can choose the wrong order."], "caution": "Some of these results are doubtful; see the notes after them.", "structure": {"cell": {"a": 3.204, "c": 15.989}, "sites": [["Sc", "2g", 0, 0, 0.1928], ["Sc", "2g", 0, 0, 0.3977], ["Ti", "1a", 0, 0, 0], ["Cu", "1d", 0.5, 0.5, 0.5], ["Cu", "2h", 0.5, 0.5, 0.0881], ["Cu", "2h", 0.5, 0.5, 0.2959]], "relaxed_in": "r²SCAN", "starting_structure": "a calculated one from the Alexandria database"}, "values": {"magnetic_order": "ferromagnetic", "kind_of_order_is_decided_in_this_method": false, "net_moment_μB_per_formula_unit": 1.2, "magnetisation_T": 0.085, "site_moments_μB": {"Sc1": 0.04, "Ti": 0.72, "Cu2": 0.06}, "spin_polarisation_at_fermi_level_percent": 7, "list_of_orders": [{"order": "parallel spins", "energy_meV_per_magnetic_atom": 0}, {"order": "spins opposed in none of the Ti–Ti pairs at 3.20 Å, none at 4.52 Å and all at 16.04 Å", "energy_meV_per_magnetic_atom": 1.6}, {"order": "spins opposed in 1/4 of the Ti–Ti pairs at 3.20 Å, half at 4.52 Å and none at 16.04 Å", "energy_meV_per_magnetic_atom": 31}, {"order": "spins opposed in half of the Ti–Ti pairs at 3.20 Å, all at 4.52 Å and all at 16.04 Å", "energy_meV_per_magnetic_atom": 48}, {"order": "spins opposed in all of the Ti–Ti pairs at 3.20 Å, none at 4.52 Å and none at 16.04 Å", "energy_meV_per_magnetic_atom": 86}]}, "ground_state": {"method": "r²SCAN", "program": "dft", "energy_above_hull_meV_per_atom": 24}, "notes_on_the_results": {"notes": ["By their coarse meshes of k-points, the list's energies can be several meV off.", "The magnetic order is undecided, since the lowest states are too close to rank with confidence. One of them has opposed spins and no net moment, and the values are for another.", "This is the lowest state found from nine collinear starts. The list's distances and energies, per Ti, are from rougher runs with fewer k-points, on the structure relaxed from parallel spins. With the two compared states relaxed and with the full k-points, the best other state lies 2.7 meV per Ti higher. The list leaves out further states, from +48 up."]}}